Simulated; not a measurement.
{"formula": "SrTi4O8", "space_group": "P-1", "property": "vacancy", "of": {"defect": "O vacancy", "site": ["O", "2i", 0.319, 0.1868, 0.328], "charge": 0}, "method": {"name": "r²SCAN+U (U = 1.4 eV on Ti) supercell, relaxed in a fixed cell", "program": "dft", "known_error": ""}, "notes": ["It is in an antiferromagnetic supercell of 104 atoms that repeats every 12.0 Å.", "With a U, the energy of elemental O has a shift that is fitted to measured formation enthalpies.", "In the compound the chemical potential of O is at most its element's, and wherever it is lower, the vacancy costs less by as much.", "Only the neutral defect was calculated, though in a crystal with a gap a charged one may cost less.", "An element's sites are numbered in the order in which the structure lists them.", "The remaining notes are on the crystal's structure and ground state.", "r²SCAN+U can choose the wrong magnetic order, or give one to a crystal that really has none.", "A U can give moments to a compound with one d electron that really has none, as it does the metal SrVO₃, and VO₂, whose ions really pair.", "With a U, an order of the d orbitals can distort a crystal far more than it really does."], "caution": "Some of these results are doubtful; see the notes after them.", "structure": {"cell": {"a": 6.006, "b": 6.022, "c": 6.625, "alpha": 63.21, "beta": 78.73, "gamma": 60.62}, "sites": [["Sr", "1a", 0, 0, 0], ["Ti", "2i", 0.0101, 0.7191, 0.553], ["Ti", "2i", 0.4984, 0.2485, 0.5053], ["O", "2i", 0.155, 0.3245, 0.6807], ["O", "2i", 0.1575, 0.8432, 0.6777], ["O", "2i", 0.3058, 0.6842, 0.342], ["O", "2i", 0.319, 0.1868, 0.328]], "relaxed_in": "r²SCAN+U (U = 1.4 eV on Ti)", "starting_structure": "a calculated one from the Alexandria database"}, "values": {"formation_energy_with_its_atom_put_in_its_element_eV": 6.14, "element_as": "O₂'s fitted energy", "change_of_net_moment_muB": 0.0}, "ground_state": {"method": "r²SCAN+U", "program": "dft", "energy_above_hull_meV_per_atom": 78, "magnetic_order": "antiferromagnetic"}, "notes_on_the_results": {"notes": ["Those differ slightly, which adds to the error of any difference between the runs, and can by itself fail a check.", "Of the sites that DFT relaxed, the cheapest is O4.", "Relaxing moves the nearest atoms: 3 Ti by 0.02 Å outwards on average.", "The crystal's gap in r²SCAN+U is 0.85 eV, and the vacancy leaves no level deep in it, and no free electrons or holes. Its filled levels lie in the valence band or near it, so any electrons that it frees lie that low, which doesn't rule out a deep donor.", "Taken as a simple anion's, the vacancy frees two electrons. A U can hold them on single atoms, so relaxations were started with them on chosen atoms, and with none chosen. In the lowest, they go partly to 1 Ti at 1.9 Å from the empty site. The moment within that atom's sphere is 0.4 μB, against 0.0 in the crystal. Every start ended in that state. Other placements may be lower.", "A learned potential (PET-OMat) gave DFT its first guesses, and found no other low minimum by pushing the atoms around this vacancy. Also relaxed: another O4, at the same energy (its largest move is O's 0.12 Å); O3, 0.07 eV higher (its largest move is Ti's 0.13 Å); another O3, 0.07 eV higher (its largest move is Ti's 0.13 Å); O2, 0.07 eV higher; another O2, 0.07 eV higher; O1, 0.09 eV higher; another O1, 0.10 eV higher.", "The remaining notes are on the crystal's structure and ground state.", "The crystal's relaxation began in space group C2/m with 13 atoms in the primitive cell, and didn't keep that symmetry.", "Against the structure on which the magnetic orders were first compared, the lowest one's relaxation shifts atoms by up to 0.07 Å."]}, "run_times": {"this_property": ["The learned potential PET-OMat, relaxations of a supercell with a vacancy (103 atoms, 8 defect positions): 1.7 min on 16 vCPUs (AMD EPYC).", "r²SCAN+U relaxation in a fixed cell, 24 runs (8 k-points, spin-polarised): from 4.6 min (103 atoms, 8 steps) to 12 min (103 atoms, 13 steps) on 16 vCPUs (AMD EPYC), summing to 2.9 h.", "r²SCAN+U single point, 18 runs (spin-polarised): from 26 s (26 atoms, 32 k-points) to 6.5 min (103 atoms, 3×3×3 k-mesh) on 16 vCPUs (AMD EPYC), summing to 86 min.", "r²SCAN+U relaxation in a fixed cell, with its SCF unconverged (103 atoms, 8 k-points, spin-polarised): 39 min on 16 vCPUs (AMD EPYC).", "r²SCAN+U relaxation in a fixed cell (103 atoms, 8 k-points, spin-polarised, 14 steps): 4.0 h on 32 vCPUs (AMD EPYC).", "Together these used 209 vCPU-hours.", "Its runs, timed or not, include those on the perfect crystal, but not any shared ones behind its element's energy."]}}